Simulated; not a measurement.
{"step": "SiH3OH* → SiH3* + OH*", "face": "Ru(10-11)", "about": "Part of a network of reactions for the thermal atomic layer deposition of Ru on itself. The slab was cut from the crystal at rev-vdW-DF2's lattice (a = 2.711, c = 4.276 Å), and is 6.5 Å thick, with its lowest 50% of atoms held. In rev-vdW-DF2 its surface energy is 10% above that of the lowest face that was tried, (0001). In rev-vdW-DF2's tests of this slab with Cl, CO and an adatom, a finer k-mesh than the energies' moved an energy of adsorption by up to 0.02 eV (1.0%), a wider cell (where the site was the same) by 0.008 eV (0.4%), and more held layers by 0.09 eV (4.8%), where the percentages are of those energies' mean size.", "method": "Plane-wave PAW DFT in our DFT code. rev-vdW-DF2 made the structures and vibrations, from starts that learned potentials proposed, and r²SCAN+rVV10, optB88-vdW and RPBE are single points on those structures. optB88-vdW is close kin to rev-vdW-DF2, so their agreement shows little, and RPBE has no dispersion, so it binds large fragments too weakly. A star marks what is adsorbed. Each fragment is alone in its cell on a clean face, where a film that grows is crowded and rough. Energies are electronic, with no zero-point energy unless they say so. The slab is Ru56, with its lowest 28 atoms held, in a cell of 0.93 nm² by 22.5 Å, with a dipole correction. Its k-mesh is 2×2 shifted for structures and 3×3 for energies, which are extrapolated from a Gaussian smearing of 0.2 eV. Each energy had a search for lower electronic states. rev-vdW-DF2's also tested for a magnet, and the other methods have spin only where it found one. Reactants and products are each at their lowest found, and apart, from runs that aren't among those timed here. For a metal complex that any cycle doses, a whole silane, H2, O2, O3 and N2O, that is only among the forms in which it lands from the gas.", "search": "The learned potential PET-MAD began 36 scans and 80 guesses with the bonds half made, and refined the lowest.", "known_errors": ["Against 9 binding energies of H, O and small molecules on Ru, Rh and Ir, derived from measurements, the mean absolute error was 0.33 eV (29% of the mean size) in rev-vdW-DF2, 0.49 (43%) in r²SCAN+rVV10, 0.33 (29%) in optB88-vdW and 0.29 (25%) in RPBE. In rev-vdW-DF2, all of them were too strong. RPBE's error is mostly that of NH₃ and two alkanes, which it binds too weakly or not at all. In rev-vdW-DF2, 7 differences between them of over 0.2 eV (0.61 on average) were 25% off, and 100% had the right sign. So rev-vdW-DF2 missed our pass mark (0.2 eV and 25%, with differences under 50% off and 85% right in sign). Trends between faces are barely tested. No measured case had a halogen, a precursor or a large ligand, or was on Mo or a compound.", "A random 162 steps were searched again on PET-MAD alone, about three times as hard and from another seed. In rev-vdW-DF2 its top was over 0.1 eV lower (about 14% of a typical barrier) in 24, and that much higher in 11. Only 10 of the lower ones were converged saddles that lead to the products, and those were at most 0.5 eV lower.", "As a test of the program alone, VASP made r²SCAN+rVV10 single points on the same structures for 1099 steps of smaller fragments without spin. Its barriers differed from our DFT code's by a mean 0.004 eV (0.6% of their mean size), and by at most 0.03."], "outcome": "Its barrier is unknown, which doesn't show that the step is slow. The search with the potential found no path from these reactants to these products.", "notes": ["SiH3OH* has no energy, as it relaxed to SiHOH* + 2 H*."], "run_times": ["a search for a fragment's poses with the learned potential PET-MAD (62 atoms): 372 s on 16 vCPUs (Intel Xeon).", "a search for a step's saddles with the learned potential PET-MAD (62 atoms): 2,102 s on 16 vCPUs (AMD EPYC)."]}